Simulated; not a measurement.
{"formula": "HfSnSi2O7", "space_group": "C2", "property": "point defect", "of": {"defect": "Nb on Hf's site"}, "method": {"name": "DD-RSH-CAM supercell at one k-point, with the atoms held where r²SCAN left them after a search in PBEsol, and corrected for its size", "program": "VASP 6.6.1, with our DFT code for the band gap and the permittivities, and pydefect 0.10.1 for the correction", "known_error": "Seventeen donors' levels were 0.19 eV from measured ones on average, but the six deeper than 0.1 eV were 0.4 off and the worst 1.7."}, "notes": ["Charges from +1 to −3 were calculated, in a supercell of 88 atoms whose images lie 10.6 Å apart. There, at one mean-value k-point, away from Γ, VASP relaxed 23 defect structures with PBEsol, and then, with r²SCAN, the best at each charge that the defect held. A relaxation stops, often at its first step in the second functional, once it is predicted to gain under 4 meV more in the first or 8 meV in the second, and that gain is counted. One that runs out of steps may have up to 50 meV left. The size correction (after Kumagai and Oba) uses a static permittivity of 11 to 68 by axis.", "VASP then ran DD-RSH-CAM on five of the defect's structures and on the perfect cell, with the atoms held. Those are the states that were stable in r²SCAN or might become so, with any other spin that lay lowest in PBEsol but that neither of the two could hold, and the hybrid hasn't tested any other charge. The valence-band top is the perfect cell's highest level, moved by r²SCAN's step from its k-point to the true top, and the gap of 5.2 eV is DD-RSH-CAM's by our DFT code. These values leave out spin–orbit coupling, which narrows the ground state's gap by 0.04 eV. DD-RSH-CAM's share of exact exchange falls from 100% at short range to 26% at long range, which is the inverse of the crystal's electronic permittivity, and is half way between at 0.3 Å. Where a band edge is made of d levels whose shell isn't full, DD-RSH-CAM's gap can be far too wide: by 1 to 3 eV in the monoxides from MnO to NiO (Liu et al., 2020, J. Phys.: Condens. Matter 32, 015502). In our tests it is 0.7 eV too wide in TiO₂, whose shell is empty, and in LiCoO₂, whose cobalt has no moment, it is 6.5 eV where HSE06 gives 4.2.", "Where Nb has a partly filled d or f shell, its levels are less sure, since its structures and spins come from semilocal functionals, and a hybrid too can misplace such a shell.", "Each charge's spin was chosen at a k-point that splits degenerate levels, and in PBEsol unless another came close there, so a higher one may be the true one. Only the nearest neighbours are listed, so longer bonds may be left out.", "The remaining notes are on the crystal's structure and ground state.", "The gap in r²SCAN is typically 20 to 30% too narrow, by our tests."], "caution": "Some of these results are doubtful; see the notes after them.", "structure": {"cell": {"a": 7.013, "b": 8.667, "c": 4.661, "beta": 100.49}, "sites": [["Hf", "2a", 0, 0, 0], ["Sn", "2a", 0, 0.3931, 0], ["Si", "4c", 0.2111, 0.6812, 0.428], ["O", "2b", 0, 0.6268, 0.5], ["O", "4c", 0.1373, 0.1926, 0.2632], ["O", "4c", 0.1808, 0.8404, 0.2381], ["O", "4c", 0.2081, 0.0447, 0.7575]], "relaxed_in": "r²SCAN", "starting_structure": "a calculated one from the Open Quantum Materials Database"}, "values": {"host_band_gap_eV": 5.19, "stable_charges": [1, 0, -1, -2, -3], "transition_levels": [{"charges": "+1/0", "above_valence_band_eV": 2.16, "below_conduction_band_eV": 3.03}, {"charges": "0/-1", "above_valence_band_eV": 2.97, "below_conduction_band_eV": 2.21}, {"charges": "-1/-2", "above_valence_band_eV": 4.02, "below_conduction_band_eV": 1.16}, {"charges": "-2/-3", "above_valence_band_eV": 4.04, "below_conduction_band_eV": 1.15}]}, "ground_state": {"method": "r²SCAN", "program": "our DFT code", "energy_above_hull_meV_per_atom": 97, "magnetic_order": "none"}, "notes_on_the_results": {"notes": ["As the Fermi level rises through the gap, the defect's charge goes from +1 to 0, then −1, then −2, then −3. (+1/0) lies 2.16 eV above the valence-band top and 3.03 eV below the conduction-band bottom. (0/−1) lies 2.97 eV above the valence-band top and 2.21 eV below the conduction-band bottom. (−1/−2) lies 4.02 eV above the valence-band top and 1.16 eV below the conduction-band bottom. (−2/−3) lies 4.04 eV above the valence-band top and 1.15 eV below the conduction-band bottom.", "Counting from the valence-band top, the study from r²SCAN's energies, in HSE06's gap of 4.2 eV, has (+1/0) at 2.05 eV; (0/−1) at 2.80 eV; (−1/−2) at 3.27 eV; (−2/−3) at 3.43 eV. That puts (+1/0) 2.11 eV, (0/−1) 1.36 eV, (−1/−2) 0.89 eV and (−2/−3) 0.73 eV below HSE06's conduction-band bottom.", "At a charge of +1, it has 6 O at 1.96 to 2.14 Å, where Hf had 6 O at 2.04 to 2.19 Å. At a charge of 0, with one unpaired electron and 90% of the atoms' spin on one Nb, it has 6 O at 1.99 to 2.20 Å, where Hf had 6 O at 2.04 to 2.19 Å. At a charge of −1, with two unpaired electrons and 96% of the atoms' spin on one Nb, it has 6 O at 2.10 to 2.25 Å, where Hf had 6 O at 2.04 to 2.19 Å. At a charge of −2, with three unpaired electrons and 72% of the atoms' spin on one Nb, it has 6 O at 2.09 to 2.27 Å, where Hf had 6 O at 2.04 to 2.19 Å. At a charge of −3, with two unpaired electrons and 96% of the atoms' spin on one Nb, it has 6 O at 2.08 to 2.27 Å, where Hf had 6 O at 2.04 to 2.19 Å, and 2 Sn atoms have moved 0.8 Å off their sites.", "In r²SCAN another spin lay about as low at a charge of −2. The hybrid may not have been run with that spin, so such a charge may be more stable than it seems here.", "The charge −2 is stable by only 0.01 eV, which is within this method's error, so it may not be stable at all. In the study in r²SCAN, the last electron at a charge of −1, −2 and −3 is bound hardly more deeply, if at all, than one that traps itself in the perfect crystal, which gains 1.31 eV with its self-interaction avoided. So it may belong or pass to the host, and those charges may not be stable."]}, "run_times": {"this_property": ["Our DFT code, r²SCAN DFPT permittivity and Born charges with their ground state (11 atoms, 75 k-points, further k-points of its own for the field's response): 12 s on 16 vCPUs (Intel Xeon).", "Our DFT code, RPA@r²SCAN dielectric matrix at one q-point with its ground state (11 atoms, 3 k-points, 1,250 empty bands, 150 eV screening cutoff): 16 s on 16 vCPUs (Intel Xeon).", "Our DFT code, DD-RSH-CAM single point (11 atoms, 36 k-points): 35 s on 16 vCPUs (Intel Xeon).", "Our DFT code, r²SCAN single point (11 atoms, 75 k-points): 14 s on 4 vCPUs (Intel Xeon).", "Our DFT code, HSE06 single point (11 atoms, 36 k-points): 23 s on 16 vCPUs (AMD EPYC).", "Our DFT code, r²SCAN single point with band energies (11 atoms, 196 k-points, bands at 4 k-points): 20 s on 4 vCPUs (Intel Xeon).", "Our DFT code, r²SCAN DFPT Γ-point phonons, permittivity and Born charges with their ground state (11 atoms, 75 k-points, further k-points of its own for the field's response): 23 s on 16 vCPUs (AMD EPYC).", "pydefect, finite-size charge corrections, 29 runs: 2 to 3 s each on 4 vCPUs, summing to 68 s.", "Its runs, timed or not, include those on the perfect crystal, and the semilocal search for the defect's structures."]}}